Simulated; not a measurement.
{"formula": "Mg2HfPt", "space_group": "F-43m", "property": "Bader charges", "method": {"name": "r²SCAN, with Bader's analysis of the density", "program": "our DFT code", "known_error": "In our tests on over 100 crystals, our DFT code's and VASP's mean charges of an element differed by 0.01 e in the median, and by about 0.3 e at most, in perchlorates, where our DFT code's match a calculation with all the electrons."}, "notes": ["Sites are numbered by element in the order of the structure's list, and are given only where an element's atoms differ by 0.05 e or more.", "A Bader charge is not an oxidation state: in a salt it's usually smaller, and in an alloy it also counts how the atoms share the space.", "Our own script averages the atoms' charges, and gives any maximum of the density on a bond between two like atoms of a non-metal or metalloid to those atoms.", "The values leave out spin–orbit coupling.", "The remaining notes are on the crystal's structure and ground state.", "In an intermetallic compound, boride, carbide or silicide of a transition metal, the gap in r²SCAN can be too wide as well as too narrow."], "values": {"mean_charges_e": {"Mg": 1.5, "Hf": 1.11, "Pt": -4.11}, "charges_of_unlike_sites_e": {"Mg1": 1.56, "Mg2": 1.44}, "mean_basin_volumes_Å3": {"Mg": 6.0, "Hf": 17.5, "Pt": 41.2}}, "structure": {"cell": {"a": 6.568}, "sites": [["Mg", "4a", 0, 0, 0], ["Mg", "4c", 0.25, 0.25, 0.25], ["Hf", "4b", 0.5, 0.5, 0.5], ["Pt", "4d", 0.75, 0.75, 0.75]], "relaxed_in": "r²SCAN", "starting_structure": "a calculated one from the Open Quantum Materials Database"}, "ground_state": {"method": "r²SCAN", "program": "our DFT code", "energy_above_hull_meV_per_atom": 71, "magnetic_order": "none"}, "run_times": {"this_property": ["Our DFT code, r²SCAN single point with Bader charges (4 atoms, 8×8×8 k-mesh): 7 s on 4 vCPUs (AMD EPYC)."]}}